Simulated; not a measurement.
{"formula": "CdIn2GeAs4", "space_group": "I-42m", "property": "lattice thermal conductivity", "of": {"temperature_K": 600}, "method": {"name": "the phonons' Boltzmann equation with three-phonon, four-phonon and isotope scattering, and wave-like tunnelling between branches, on forces from r²SCAN+rVV10", "program": "The DFT code, phono3py 4.13 and FourPhonon 1.3, with our own scripts for the force constants", "known_error": "In our test of r²SCAN near 300 K on 44 crystals that are bonded in three dimensions, it lay typically 13% above single crystals' measured values and 50% above polycrystals', and one in ten was off by a factor of 2."}, "notes": ["The crystal is taken as perfectly ordered, and any mixing of its elements on one kind of site, as in a solid solution, would usually lower the conductivity, and greatly if their masses differ widely.", "The conductivity is a mean over directions, for the perfect lattice as it is at 0 K, whether or not that survives to this temperature.", "The force constants were fitted to the forces in 140 randomly displaced supercells, without the long-range forces of Born charges, for which the crystal's gap in r²SCAN+rVV10 is too narrow.", "The strongest bonds set the cubic forces' share, which says little of a loosely held atom.", "The carriers' medians are weighted by the heat that each mode carries, and that of the free path needn't be the product of the other two. These medians follow whichever modes still carry the heat, so more scattering can raise them.", "Branches are counted from the lowest at each wavevector.", "The phonons' mesh has 1,210 wavevectors, and a listed mode's share of the heat is that of all its equivalent wavevectors together. The modes nearest Γ also stand for the longer waves that the mesh misses, so their shares, and those of the lowest frequencies, depend on the mesh. The four-phonon rates are sampled at random, so the lifetime and share of a mode that is scattered mostly that way can be far off.", "Tunnelling between branches is in the conductivity, and is left out of the shares of the heat and of the medians.", "The grains' walls are taken to scatter every phonon. The values by axis within one grain have the bulk crystal's tunnelling.", "Wavevectors q are in the reciprocal axes of the conventional cell."], "caution": "The crystal's structure or ground state is in some doubt; see the notes after the results.", "structure": {"cell": {"a": 6.024, "c": 11.69}, "sites": [["Cd", "2a", 0, 0, 0], ["In", "4d", 0, 0.5, 0.25], ["Ge", "2b", 0, 0, 0.5], ["As", "8i", 0.235, 0.235, 0.3811]], "relaxed_in": "r²SCAN+rVV10", "starting_structure": "a calculated one from the Alexandria database"}, "values": {"conductivity_W_per_m_K": 4.2, "conductivity_by_axis_W_per_m_K": {"a": 4.3, "b": 4.3, "c": 4.0}, "isotopically_pure_conductivity_W_per_m_K": 4.2, "conductivity_in_100_nm_grains_W_per_m_K": 2.1, "conductivity_by_axis_within_one_100_nm_grain_W_per_m_K": {"a": 2.2, "b": 2.2, "c": 2.0}, "frequency_below_which_heat_is_carried_in_100_nm_grains_cm-1": {"50%": 42, "90%": 110}, "percent_of_heat_by_the_lowest_three_branches_in_100_nm_grains": 61, "lattice_thermal_diffusivity_mm2_per_s": 2.7, "isochoric_heat_capacity_MJ_per_m3_K": 1.54, "heat_carriers": {"median_free_path_nm": 120, "median_speed_km_per_s": 2.1, "median_lifetime_ps": 55, "percent_of_heat_capacity_that_carries_half_the_heat": 0.47}, "frequency_below_which_heat_is_carried_cm-1": {"50%": 28, "90%": 81}, "percent_of_heat_by_frequency_cm-1": {"0 to 20": 27, "20 to 40": 43, "40 to 60": 13, "60 to 80": 7, "80 to 100": 3, "100 to 120": 3, "over 120": 4}, "percent_of_heat_by_branch": {"1": 32, "2": 30, "3": 17, "4": 1, "5": 3, "6": 3, "7 to 24": 14}, "modes_that_carry_the_most_heat": [{"branch": 3, "at": "q = (1/11, 0, 0)", "equivalent_wavevectors": 4, "frequency_cm-1": 20, "speed_km_per_s": 4.0, "lifetime_ps": 140, "percent_of_heat": 5.9}, {"branch": 2, "at": "q = (1/11, 0, 0)", "equivalent_wavevectors": 4, "frequency_cm-1": 13, "speed_km_per_s": 2.5, "lifetime_ps": 280, "percent_of_heat": 4.8}, {"branch": 1, "at": "q = (1/11, 0, 0)", "equivalent_wavevectors": 4, "frequency_cm-1": 13, "speed_km_per_s": 2.5, "lifetime_ps": 240, "percent_of_heat": 4.0}, {"branch": 2, "at": "q = (1/11, 0, 1/5)", "equivalent_wavevectors": 8, "frequency_cm-1": 20, "speed_km_per_s": 2.5, "lifetime_ps": 100, "percent_of_heat": 3.4}, {"branch": 1, "at": "q = (1/11, 0, 1/5)", "equivalent_wavevectors": 8, "frequency_cm-1": 13, "speed_km_per_s": 1.7, "lifetime_ps": 210, "percent_of_heat": 3.2}, {"branch": 3, "at": "q = (1/11, 1/11, 0)", "equivalent_wavevectors": 4, "frequency_cm-1": 31, "speed_km_per_s": 4.2, "lifetime_ps": 64, "percent_of_heat": 2.7}, {"branch": 3, "at": "q = (1/11, 0, 1/5)", "equivalent_wavevectors": 8, "frequency_cm-1": 33, "speed_km_per_s": 4.1, "lifetime_ps": 30, "percent_of_heat": 2.6}, {"branch": 3, "at": "q = (0, 0, 1/5)", "equivalent_wavevectors": 2, "frequency_cm-1": 22, "speed_km_per_s": 3.8, "lifetime_ps": 100, "percent_of_heat": 2.5}], "heat_capacity_weighted_anharmonic_linewidth_percent_of_frequency": 2.7, "cubic_forces_at_classical_thermal_displacements_percent_of_harmonic": 26, "four_phonon_percent_of_heat_carrying_phonons_scattering": 25, "tunnelling_percent_of_conductivity": 3}, "ground_state": {"method": "r²SCAN+rVV10", "program": "dft", "energy_above_hull_meV_per_atom": 6, "magnetic_order": "none"}, "notes_on_the_results": {"notes": ["The conductivity would be 39% higher without four-phonon scattering, and 1% lower in the relaxation-time approximation.", "Our own correction for the longest sound waves, which phono3py's mesh samples poorly, gives 15% of the conductivity.", "Tunnelling isn't calculated again for the mean values without four-phonon scattering, with one isotope of each element and in grains, but is held at 0.12 W/(m K).", "By the fitted force constants, the lowest optical mode at Γ is 47 cm⁻¹, moving the atoms mostly perpendicular to c, with 36% of its kinetic energy on Cd, 31% on As and 31% on In; and the lowest mode of the waves that double the cell, at q = (1/2, 1/2, 0), is 42 cm⁻¹, with 39% of its kinetic energy on In, 35% on As and 24% on Cd.", "A separate calculation of its harmonic spectrum, by frozen waves, found no imaginary mode at its own wavevectors.", "The remaining notes are on the crystal's structure and ground state.", "In r²SCAN+rVV10, a gap as narrow as this crystal's is often half the real one, or less."]}, "run_times": {"this_property": ["Drawing of randomly displaced supercells: 2 s on 4 vCPUs (AMD EPYC).", "r²SCAN+rVV10 single point, 144 runs: from 12 s (24 atoms, 36 k-points) to 66 s (40 atoms, 60 k-points) on 16 vCPUs, summing to 63 min.", "phono3py and FourPhonon, phonon Boltzmann transport with three-phonon scattering and randomly sampled four-phonon processes, after a fit of force constants to given forces (8 atoms, 1,210 three-phonon q-points): 2.6 min on 16 vCPUs (AMD EPYC).", "Together these used 18 vCPU-hours."]}}